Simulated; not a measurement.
{"formula": "LiMn2GeO6", "space_group": "P1", "property": "effective masses", "method": {"name": "r²SCAN+U without spin–orbit coupling or phonons, as the bare bands' conductivity masses, averaged over each edge's carriers at 300 K", "program": "The DFT code and BoltzTraP2 26.3.1", "known_error": "We have no test on magnets, whose masses depend strongly on the functional and the U."}, "notes": ["A carrier's mass is the harmonic mean over directions.", "The distance to the next band is the least at one k-point, among the states within 0.1 eV of the edge.", "The moments are held in their order, which a real crystal may have lost at 300 K. Another order, even of nearly the same energy, can halve or double a heavy mass.", "Values are capped at 50 mₑ. A heavier mass is only rough, and the interpolation's noise can make it far too light.", "These masses can depend strongly on the U, and with the same U two codes differed by a quarter in one of our tests. Real carriers in such a crystal may hop as small polarons, which are left out.", "The remaining notes are on the crystal's structure and ground state.", "In our tests on oxides, the gap in r²SCAN with a U missed measured ones by 0.5 eV on average, and was about as often too wide as too narrow.", "r²SCAN+U can choose the wrong magnetic order, or give one to a crystal that really has none."], "caution": "Some of these results are doubtful; see the notes after them.", "structure": {"cell": {"a": 4.851, "b": 4.913, "c": 5.235, "alpha": 64.25, "beta": 89.47, "gamma": 61.11}, "sites": [["Li", "1a", 0, 0, 0], ["Mn", "1a", 0.219, 0.561, 0.6329], ["Mn", "1a", 0.7332, 0.5352, 0.1596], ["Ge", "1a", 0.5272, 0.9435, 0.5638], ["O", "1a", 0.1624, 0.0188, 0.3727], ["O", "1a", 0.3168, 0.0987, 0.8218], ["O", "1a", 0.4607, 0.4002, 0.3761], ["O", "1a", 0.59, 0.481, 0.8437], ["O", "1a", 0.8184, 0.742, 0.3696], ["O", "1a", 0.9279, 0.7344, 0.8452]], "relaxed_in": "r²SCAN+U (U = 1.7 eV on Mn)", "starting_structure": "a calculated one from the Alexandria database"}, "values": {"electron_mass_mₑ": 1.7, "electron_masses_by_direction_mₑ": {"at 12° from a": 0.93, "at 12° from c": 1.5, "normal to the ac plane": "over 50"}, "electron_density_of_states_mass_mₑ": 2.7, "effective_density_of_conduction_states_at_300_K_per_cm3": 1.1e+20, "distance_to_the_next_conduction_band_of_its_spin_eV": 1.31, "hole_mass_mₑ": 2.6, "hole_masses_by_direction_mₑ": {"at 9° from the normal to the ac plane": 1.5, "at 11° from [10−1]": 4.0, "at 16° from [101]": 4.3}, "hole_density_of_states_mass_mₑ": 2.5, "effective_density_of_valence_states_at_300_K_per_cm3": 1e+20, "distance_to_the_next_valence_band_of_its_spin_eV": 0.76}, "ground_state": {"method": "r²SCAN+U", "program": "dft", "energy_above_hull_meV_per_atom": 43, "magnetic_order": "antiferromagnetic", "kind_of_order_is_decided_in_this_method": false}, "notes_on_the_results": {"notes": ["Electrons: 0.93 mₑ at 12° from a, 1.46 at 12° from c and 72 normal to the ac plane, with a harmonic mean of 1.69. Their density-of-states mass, with all bands and valleys, is 2.69 mₑ. At the edge's own wavevector, the next band of its spin lies 1.41 eV higher. Among the states within 0.1 eV of the edge, that vertical distance falls to about 1.31 eV.", "The gap of these bands, 0.77 eV, is well under HSE06's, 2.01, but HSE06 can overstate the gaps of such compounds, so either may be the nearer.", "The magnetic cell is twice as large as the crystal's primitive cell. That folds the bands, so the next band can be the same one, brought from another wavevector."]}, "run_times": {"this_property": ["r²SCAN+U single point with band energies, 5 runs (20 atoms, 224 k-points, spin-polarised): from 63 s (bands at 146 k-points) to 2.7 min (bands at 320 k-points) on 16 vCPUs (Intel Xeon), summing to 9.7 min.", "BoltzTraP2, band interpolation and Boltzmann transport (20 atoms, 4 bands, 672 irreducible k-points): 10 s on 4 vCPUs (AMD EPYC).", "Together these used 2.6 vCPU-hours."]}}